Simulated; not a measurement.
{"formula": "Pt2IrTe6", "space_group": "C2/m", "property": "orbital make-up of the electronic states", "method": {"name": "r²SCAN+rVV10, with Löwdin's projections of the states", "program": "our DFT code", "known_error": "In our tests on 61 crystals, our DFT code and VASP agreed within 0.05 eV on a centre and 1 point on a share nine times in ten, but another choice of orbitals often changes a share by 10 to 60% of itself, and typically moves a centre by 0.1 eV, or by 0.3 for an early metal's d and 0.7 for a metal's p."}, "notes": ["Our DFT code projects the states on free atoms' orbitals, made orthogonal by Löwdin's method, and our own script averages over energy, so counts and shares are approximate.", "A shell's centre is the mean energy of the middle 80% of its filled states, over all its element's atoms, and its marks are the means around their 10% and 90% points. Its count includes its share of the bonds, so a formally empty shell has one too.", "Energies are from the Fermi level, and states are counted down to −12 eV, or −17 for Te 5s and Te 5p. A shell may have gaps between its marks, so its centre is a mean and needn't be a level. Weight in a distant band can pull a mark far out, and the centre too.", "Densities of states are of both spins, and are converged to about 5%, except beside narrow peaks and in dips. Those at the Fermi level are averaged over about 0.1 eV, so beside a steep edge they take in its tail.", "The rest of the states lies in shells that aren't named, such as most elements' outer s, or in no orbital, as between the atoms. Most metals' empty p shells aren't projected on, so their neighbours' counts and shares take in part of that weight.", "These states are calculated without spin–orbit coupling, which would split Ir 5d, Pt 5d and Te 5p."], "values": {"filled_shells": {"Pt 5d": {"electrons_per_atom": 8.9, "centre_eV": -4.09, "lower_mark_eV": -5.8, "upper_mark_eV": -2.2}, "Ir 5d": {"electrons_per_atom": 8.1, "centre_eV": -2.74, "lower_mark_eV": -5.2, "upper_mark_eV": -0.9}, "Te 5s": {"electrons_per_atom": 1.9, "centre_eV": -11.58, "lower_mark_eV": -12.8, "upper_mark_eV": -6.9}, "Te 5p": {"electrons_per_atom": 4.1, "centre_eV": -3.31, "lower_mark_eV": -5.9, "upper_mark_eV": -0.7}}, "states_at_the_fermi_level_per_eV_per_atom": 0.33, "mean_states_per_eV_per_atom_in_ranges_from_the_fermi_level": {"−1.5 to 0 eV": 0.69, "−0.3 to 0 eV": 0.39, "0 to 0.3 eV": 0.22, "0 to 1.5 eV": 0.38}, "shares_at_the_fermi_level_percent": {"Te 5p": 80, "Ir 5d": 10, "Pt 5d": 6, "Te 5s": 1, "the rest": 3}, "states_at_the_fermi_level_per_eV_per_atom_of_its_element": {"Pt 5d": 0.088, "Ir 5d": 0.29, "Te 5s": 0.004, "Te 5p": 0.39}}, "structure": {"cell": {"a": 12.007, "b": 3.968, "c": 10.983, "beta": 112.68}, "sites": [["Pt", "4i", 0.3334, 0, 0.6665], ["Ir", "2a", 0, 0, 0], ["Te", "4i", 0.005, 0, 0.2427], ["Te", "4i", 0.3283, 0, 0.4192], ["Te", "4i", 0.3409, 0, 0.9142]], "relaxed_in": "r²SCAN+rVV10", "starting_structure": "a calculated one from the Alexandria database"}, "ground_state": {"method": "r²SCAN+rVV10", "program": "our DFT code", "energy_above_hull_meV_per_atom": 57, "magnetic_order": "none"}, "notes_on_the_results": {"notes": ["Within 1.5 eV of the Fermi level the density of states, per eV and atom and averaged over about 0.1 eV, is highest (1.01) at −1.25 eV. Within 1.5 eV of the Fermi level it is lowest (0.17) at +0.25 eV.", "The remaining notes are on the crystal's structure and ground state.", "The crystal lies 57 meV per atom above another structure of this formula, one built by analogy with a form of PdPt₂Te₆, in space group P-31m."]}, "run_times": {"this_property": ["Our DFT code, r²SCAN+rVV10 single point with density of states (9 atoms, 10×10×10 k-mesh, 18×18×18 k-mesh for the density of states): 4.9 min on 16 vCPUs (Intel Xeon)."]}}